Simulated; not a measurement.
{"formula": "Cu2GaBS4", "space_group": "I-4", "property": "surface energy and band edges", "of": {"face": "(1 0 1)", "terminations": ["Cu, with S at 0.37 Å beneath it as cut", "S, with B at 0.50 Å, S at 0.98 Å and Ga at 1.64 Å beneath it as cut"]}, "method": {"name": "r²SCAN on a slab, with HSE06 for the band edges that are marked so", "program": "dft", "known_error": "In our tests on ten faces, ionisation energies were on average 0.4 eV off in HSE06 and 0.8 in r²SCAN, and up to 1.1 and 1.7 too low (MgO), and seven faces' affinities 0.3 and 0.4 eV off on average, and up to 0.9 and 1.2; the surface energy is untested."}, "notes": ["The band edges are the crystal's own, and leave out the face's states in the gap, which either side may hold.", "The cut breaks 10.5 Cu–S (2.26 to 2.32 Å) and 3.5 B–S (1.95 Å) bonds per nm², for the two new faces together.", "The slab's two sides differ, so its energy and stress are their means, and any pair of numbers is in the order of the terminations.", "The slab is bare and stoichiometric. A learned potential (PET-OMat) chose its cut and starting positions, from which r²SCAN relaxed it, with its middle held. A reconstruction may have been missed.", "The remaining notes are on the crystal's structure and ground state.", "r²SCAN puts Cu's and Ag's filled d levels too high, so such a compound's gap is typically 0.6 to 1.1 eV too narrow, and can close."], "structure": {"cell": {"a": 5.138, "c": 9.851}, "sites": [["Cu", "2a", 0, 0, 0], ["Cu", "2c", 0, 0.5, 0.25], ["Ga", "2b", 0, 0, 0.5], ["B", "2d", 0, 0.5, 0.75], ["S", "8g", 0.2185, 0.2778, 0.8627]], "relaxed_in": "r²SCAN", "starting_structure": "a calculated one from the Open Quantum Materials Database", "slab": {"atoms": 40, "thickness_A": 22.8, "surface_cell": {"a": 5.14, "b": 6.12, "gamma": 114.8}}}, "values": {"mean_surface_energy_J_per_m2": 0.49, "ionisation_energy_eV": [5.26, 5.66], "electron_affinity_eV": [3.06, 3.46], "ionisation_energy_hse06_eV": [5.87, 6.25], "electron_affinity_hse06_eV": [2.79, 3.17], "empty_surface_states_below_conduction_bottom_eV": 0.57, "mean_tensile_surface_stress_averaged_over_directions_N_per_m": 0.0, "outer_atoms_move_out_from_slab_middle_A": [{"Cu": -0.68}, {"S": -0.12}]}, "ground_state": {"method": "r²SCAN", "program": "dft", "energy_above_hull_meV_per_atom": 9, "magnetic_order": "none"}, "run_times": {"this_property": ["The learned potential PET-OMat, first guess at the structure, which DFT may not use (8 atoms): 12 s on 4 vCPUs (Intel Xeon).", "The learned potential PET-OMat, screening and relaxations of candidate slabs, 3 runs (at most 128 atoms): from 79 s (1 face) to 4.7 min (14 faces) on 16 vCPUs, summing to 7.9 min.", "r²SCAN single point, 9 runs (cell with vacuum): from 14 s (24 atoms, 16 k-points) to 47 s (72 atoms, 8 k-points) on 16 vCPUs (AMD EPYC), summing to 4.0 min.", "r²SCAN single point, 6 runs: from 10 s (8 atoms, 112 k-points) to 30 s (48 atoms, 3 k-points, cell with vacuum) on 4 vCPUs (AMD EPYC), summing to 94 s.", "r²SCAN relaxation in a fixed cell, 6 runs (cell with vacuum): from 16 s (24 atoms, 12 k-points, 5 steps) to 85 s (72 atoms, 8 k-points, 6 steps) on 16 vCPUs (AMD EPYC), summing to 3.4 min.", "r²SCAN single point with band energies, 3 runs (cell with vacuum): from 42 s (40 atoms, 16 k-points, bands at 20 k-points) to 2.0 min (72 atoms, 8 k-points, bands at 22 k-points) on 16 vCPUs (AMD EPYC), summing to 3.5 min.", "r²SCAN single point with band energies, 2 runs (8 atoms, bands at 1 k-point): 6 s (75 k-points) and 8 s (4×4×4 k-mesh) on 4 vCPUs (AMD EPYC).", "HSE06 single point with band energies (8 atoms, 75 k-points, bands at 5 k-points): 17 s on 16 vCPUs (AMD EPYC).", "HSE06 single point, 3 runs (cell with vacuum): from 2.8 min (24 atoms, 6 k-points) to 6.1 min (48 atoms, 3 k-points) on 16 vCPUs (AMD EPYC), summing to 12 min.", "Together these used 8.5 vCPU-hours.", "These runs were for 3 cuts of its faces together."]}}